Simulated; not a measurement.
{"conductor": "TiSi2 (C54)", "space_group": "Fddd (70)", "shape": "a free-standing (010) film with both faces ending in Si that, as cut, lies 0.72 Å above the next layer, of Ti", "atoms_in_the_bare_cut's_repeat": "Ti3Si6", "cover_on_the_upper_face": "Cl", "nominal_thickness_nm_at_r²SCAN's_lattice": 0.62, "series": ["The (010) films of TiSi2 (C54) with both faces ending in Si that, as cut, lies 0.72 Å above the next layer, of Ti, with Cl on the upper face", "Covers on the 0.62 nm (010) film of TiSi2 (C54) with both faces ending in Si that, as cut, lies 0.72 Å above the next layer, of Ti"], "about": "The ballistic conductance counts the channels that are open along the current, with the atoms at rest. It's the most that this perfect periodic structure could pass, with ideal contacts, and isn't a resistivity: a real line conducts far less once it's longer than a mean free path, and roughness can scatter its surface's states most.", "method": "Plane-wave PAW DFT in VASP, in r²SCAN, PBEsol and RPBE, at 450 eV, with the datasets Si, Cl and Ti_pv, about 13 Å of vacuum and no dipole correction. The structure is r²SCAN's, and in PBEsol and RPBE it's scaled evenly to that method's own bulk volume, without being relaxed again. The self-consistent run, which gives the work function, has a Gaussian smearing of 0.06 eV, and k-points that span 60 Å or more. In its fixed potential we took the bands and their slopes at 735 k-points in r²SCAN, on a mesh that is 2 times as fine near the Fermi level. Our own script then continued each level linearly across its cell of that mesh, found the chemical potential at 300 K, and averaged the number of open channels over the electrons' energies. The bulk's values are calculated likewise, along the same direction. The nominal thickness is that of a layer that holds the conductor's atoms at the bulk's mean volume for an atom. The adsorption energy is over the bare film and half of a molecule of Cl2, at 0 K and with no zero-point energy, so a negative one binds. 1 fΩ m² is 10⁻¹⁵ Ω m², and one quantum is 77.5 µS.", "structure_found_by": "It's a flat cut through the crystal. It keeps r²SCAN's bulk lattice along its plane, in the shortest repeat. PBEsol relaxed all its atoms, both as cut and from a shaken start with no symmetry. The shaken one ended 0.072 eV lower, and r²SCAN then relaxed that. Longer repeats and other packings weren't searched, so it needn't be the lowest form, and a real film might reconstruct or break up. One Cl atom in each repeat was then set on the upper face at 6 places in turn, and the whole film was shaken and relaxed in PBEsol. Those ended up to 0.00 eV apart, and r²SCAN relaxed the lowest, in any symmetry that it nearly had and that cost it no energy. Other coverages, other orders and starts beneath the face weren't tried. The cover has one atom in each repeat of the bare film, or 4.9 per nm². It's perfectly ordered, so it changes the bands but scatters nothing. Its atoms lie 4.8 Å apart, in rows that are 4.3 Å apart and run at 0° to [100] and 61° to [10-1]. r²SCAN's relaxation has 0.1 eV of smearing, and k-points that span 40 Å or more. With those it also tried a start with parallel moments and one with mixed signs. No moment of 0.1 μB stayed that lowers the cell by 3 meV, so the final runs start with no spin.", "tests": "Our sums gave free electrons' exact conductance within 1% in one, two and three dimensions, but they can miscount at a node or a small gap, usually upwards, unless the mesh there is very fine. Several metals' bulk conductances are within about 1% of those that a second code, our DFT code, gave by another method, and CoSi's and CuAl2's within 3%. A finer mesh moved most tested bulks' by at most about 1%. In seven films, of Cu, Ru, Mo, NiAl, MoP, CoSi and NbAs, a cutoff of 600 eV, 5 Å more vacuum, denser k-points or a finer mesh for the bands moved r²SCAN's conductance by at most 1.1%, its excess energy by 0.4% and its work function by 0.03 eV (0.7%). ", "lab_check": "The conductance hasn't been checked against measurements. The work functions missed our check, on 24 clean faces of ten elements, in films of 1.5 nm or more, against Derry, Kern and Worth's recommended values (as arXiv:1902.07811 quotes them). On average r²SCAN's were 0.28 eV (5.9%) off, PBEsol's 0.20 eV (4.2%) and RPBE's 0.41 eV (8.7%), mostly too low, where our mark was 5%. Their changes between faces were 38 to 43% off, against a mark of 35%, though about 89% had the right sign.", "results": {"r²SCAN": {"ballistic_conductance_along": {"[100]": {"in_quanta_of_2e2_over_h_per_nm_of_width": 2.33, "per_area_of_the_cross_section_per_fOhm_m2": 0.292, "the_bulk's_per_fOhm_m2": 0.669, "over_the_bulk's": 0.436, "over_the_bare_film's": 0.579, "quanta_with_the_chemical_potential_shifted_by_eV": {"-0.2": 2.68, "-0.1": 2.67, "+0.1": 2.63, "+0.2": 3.31}, "conductivity_over_the_bulk's_if_all_states_had_one_lifetime": 0.229}, "[10-1]": {"in_quanta_of_2e2_over_h_per_nm_of_width": 2.35, "per_area_of_the_cross_section_per_fOhm_m2": 0.295, "the_bulk's_per_fOhm_m2": 0.583, "over_the_bulk's": 0.506, "over_the_bare_film's": 0.634, "quanta_with_the_chemical_potential_shifted_by_eV": {"-0.2": 3.12, "-0.1": 2.77, "+0.1": 2.7, "+0.2": 3.36}, "conductivity_over_the_bulk's_if_all_states_had_one_lifetime": 0.247}}, "density_of_states_at_the_chemical_potential_per_eV_and_atom_of_the_conductor": 0.295, "the_bulk's_density_of_states": 0.356, "mean_of_the_two_faces'_work_functions_eV": 4.88, "adsorption_energy_eV_per_atom": -2.51}, "PBEsol": {"lengths_scaled_by": 0.9958, "ballistic_conductance_along": {"[100]": {"in_quanta_of_2e2_over_h_per_nm_of_width": 2.55, "per_area_of_the_cross_section_per_fOhm_m2": 0.322, "the_bulk's_per_fOhm_m2": 0.672, "over_the_bulk's": 0.479, "over_the_bare_film's": 0.64, "quanta_with_the_chemical_potential_shifted_by_eV": {"-0.2": 2.68, "-0.1": 2.72, "+0.1": 3.12, "+0.2": 3.79}, "conductivity_over_the_bulk's_if_all_states_had_one_lifetime": 0.241}, "[10-1]": {"in_quanta_of_2e2_over_h_per_nm_of_width": 2.61, "per_area_of_the_cross_section_per_fOhm_m2": 0.329, "the_bulk's_per_fOhm_m2": 0.586, "over_the_bulk's": 0.562, "over_the_bare_film's": 0.719, "quanta_with_the_chemical_potential_shifted_by_eV": {"-0.2": 3.18, "-0.1": 2.82, "+0.1": 3.11, "+0.2": 3.67}, "conductivity_over_the_bulk's_if_all_states_had_one_lifetime": 0.267}}, "density_of_states_at_the_chemical_potential_per_eV_and_atom_of_the_conductor": 0.363, "the_bulk's_density_of_states": 0.38, "mean_of_the_two_faces'_work_functions_eV": 4.83, "adsorption_energy_eV_per_atom": -2.43}, "RPBE": {"lengths_scaled_by": 1.0101, "ballistic_conductance_along": {"[100]": {"in_quanta_of_2e2_over_h_per_nm_of_width": 2.49, "per_area_of_the_cross_section_per_fOhm_m2": 0.31, "the_bulk's_per_fOhm_m2": 0.661, "over_the_bulk's": 0.468, "over_the_bare_film's": 0.627, "quanta_with_the_chemical_potential_shifted_by_eV": {"-0.2": 2.64, "-0.1": 2.73, "+0.1": 2.97, "+0.2": 3.71}, "conductivity_over_the_bulk's_if_all_states_had_one_lifetime": 0.246}, "[10-1]": {"in_quanta_of_2e2_over_h_per_nm_of_width": 2.53, "per_area_of_the_cross_section_per_fOhm_m2": 0.315, "the_bulk's_per_fOhm_m2": 0.576, "over_the_bulk's": 0.547, "over_the_bare_film's": 0.696, "quanta_with_the_chemical_potential_shifted_by_eV": {"-0.2": 3.12, "-0.1": 2.82, "+0.1": 3.03, "+0.2": 3.67}, "conductivity_over_the_bulk's_if_all_states_had_one_lifetime": 0.271}}, "density_of_states_at_the_chemical_potential_per_eV_and_atom_of_the_conductor": 0.356, "the_bulk's_density_of_states": 0.397, "mean_of_the_two_faces'_work_functions_eV": 4.74, "adsorption_energy_eV_per_atom": -2.14}}, "agreement_on_the_conductance_per_area": {"[100]": {"range_across_methods_as_percent_of_their_mean": 10, "it_is": "below the bulk's in every method"}, "[10-1]": {"range_across_methods_as_percent_of_their_mean": 11, "it_is": "below the bulk's in every method"}}, "inside_the_film": {"about": "In r²SCAN. The shares of the conductance along [100] weigh each state by its projections on the atoms' spheres, which favour d orbitals.", "layers": 9, "spacings_of_the_top_layers_in_the_bulk_and_here_A": [[0.72, 0.597], [0.72, 0.884], [0.618, 0.45]], "the_cover": {"atoms_per_nm2": 4.9, "height_over_the_conductor's_highest_atom_A": 1.57, "bonds_within_1.25_times_its_shortest_A": {"Ti": [2.35], "Si": [2.52]}, "percent_of_the_conductance": 1.8}, "percent_of_the_conductance_by_layer_from_the_top": [["Si", 2.4], ["Ti", 25.7], ["Si", 2.8], ["Si", 1.7], ["Ti", 22.1], ["Si", 3.0], ["Si", 2.7], ["Ti", 33.3], ["Si", 4.4]]}, "structure_in_r²SCAN": {"repeat_A": [[4.7813, 0.0, 0.0], [2.3906, 4.2622, 0.0]], "currents'_directions": {"[100]": [1.0, 0.0, 0.0], "[10-1]": [0.489, 0.872, 0.0]}, "atoms_A": [["Si", -0.915, 2.265, 7.595], ["Ti", 2.441, 4.241, 8.203], ["Si", 1.343, 2.044, 8.806], ["Si", 0.059, 4.149, 9.258], ["Ti", -1.118, 2.037, 10.271], ["Si", 2.468, 4.16, 10.919], ["Si", 1.351, 2.087, 11.369], ["Ti", 0.048, 4.183, 12.253], ["Si", -0.281, 1.404, 12.85], ["Cl", -0.39, 3.373, 14.418]]}, "run_times": ["r²SCAN relaxation of a bulk crystal, in VASP, 2 runs (6 atoms): 101 to 345 s each on 16 vCPUs (AMD EPYC).", "r²SCAN bands of a bulk crystal, in VASP (6 atoms): 865 s on 32 vCPUs (AMD EPYC).", "PBEsol relaxation of a bulk crystal, in VASP, 2 runs (6 atoms): 52 to 232 s each on 16 vCPUs (AMD EPYC).", "PBEsol bands of a bulk crystal, in VASP (6 atoms): 338 s on 32 vCPUs (Intel Xeon).", "RPBE relaxation of a bulk crystal, in VASP, 2 runs (6 atoms): 48 to 154 s each on 16 vCPUs (AMD EPYC).", "RPBE bands of a bulk crystal, in VASP (6 atoms): 447 s on 32 vCPUs (AMD EPYC).", "PBEsol relaxation of a film, in VASP, 9 runs (9 to 10 atoms): 128 to 1,288 s each on 16 vCPUs (AMD EPYC, Intel Xeon).", "r²SCAN relaxation of a film, in VASP, 2 runs (9 to 10 atoms): 1,141 to 2,140 s each on 16 vCPUs (AMD EPYC, Intel Xeon).", "r²SCAN single point of a film, in VASP, 5 runs (9 to 10 atoms): 353 to 958 s each on 16 vCPUs (AMD EPYC, Intel Xeon).", "r²SCAN bands of a film, in VASP, 2 runs (9 to 10 atoms): 2,194 to 4,737 s each on 16 vCPUs (AMD EPYC).", "r²SCAN single point of a bulk crystal, in VASP (6 atoms): 340 s on 16 vCPUs (Intel Xeon).", "PBEsol bands of a film, in VASP, 2 runs (9 to 10 atoms): 752 to 1,108 s each on 16 vCPUs (AMD EPYC, Intel Xeon).", "PBEsol single point of a bulk crystal, in VASP (6 atoms): 124 s on 16 vCPUs (AMD EPYC).", "RPBE bands of a film, in VASP, 2 runs (9 to 10 atoms): 726 to 755 s each on 16 vCPUs (AMD EPYC, Intel Xeon).", "RPBE single point of a bulk crystal, in VASP (6 atoms): 113 s on 16 vCPUs (AMD EPYC).", "PBEsol relaxation of a film, in VASP, which ended unfinished, 5 runs (10 atoms): 892 to 1,616 s each on 16 vCPUs (AMD EPYC, Intel Xeon).", "r²SCAN relaxation of a molecule, in VASP, 2 runs (2 atoms): 20 to 36 s each on 16 vCPUs (Intel Xeon).", "r²SCAN single point of a molecule, in VASP (2 atoms): 18 s on 16 vCPUs (AMD EPYC).", "PBEsol single point of a film, in VASP (9 atoms): 241 s on 16 vCPUs (Intel Xeon).", "PBEsol relaxation of a molecule, in VASP, 2 runs (2 atoms): 10 to 11 s each on 16 vCPUs (Intel Xeon).", "PBEsol single point of a molecule, in VASP (2 atoms): 6 s on 16 vCPUs (Intel Xeon).", "RPBE single point of a film, in VASP (9 atoms): 279 s on 16 vCPUs (AMD EPYC).", "RPBE relaxation of a molecule, in VASP, 2 runs (2 atoms): 8 to 14 s each on 16 vCPUs (AMD EPYC).", "RPBE single point of a molecule, in VASP (2 atoms): 9 s on 16 vCPUs (AMD EPYC)."]}